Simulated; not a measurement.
{"formula": "Sr4GeSb", "space_group": "C2/c", "property": "Mössbauer parameters", "of": {"nucleus": "121Sb"}, "method": {"name": "r²SCAN", "program": "dft", "known_error": "These runs use the DFT code's usual PAW data, as the ground state did."}, "notes": ["The parameters are for atoms at rest. Velocities are for the γ ray of 37.13 keV. The coupling is eQVzz, for the ground level's tabulated quadrupole moment Q of −543 mb (Stone, IAEA, INDC(NDS)-0833, 2021).", "The hyperfine field rests on the calculated magnetic order, leaves out its orbital and dipolar parts, and isn't given as a value. At Sb in Pd₂MnSb it was 15% too large (Phys. Rev. C 13, OSTI 7362589).", "Spin–orbit coupling is left out, which can move the gradients at and beside Sb. In our tests it moved some heavy elements' by next to nothing, and Bi's in Bi₂Se₃ by over half.", "The gradients are those of the magnetic state, whose order, uneven filling of the orbitals or slight distortion can give a site a gradient or an asymmetry that the structure's symmetry forbids.", "Where the asymmetry is near 1, the signs and Vzz's axis say little."], "caution": "Some of these results are doubtful; see the notes after them.", "structure": {"cell": {"a": 10.237, "b": 14.603, "c": 7.328, "beta": 123.26}, "sites": [["Sr", "8f", 0.1182, 0.1763, 0.0967], ["Sr", "8f", 0.2065, 0.4398, 0.2771], ["Ge", "4e", 0, 0.9985, 0.25], ["Sb", "4e", 0, 0.6356, 0.25]], "relaxed_in": "r²SCAN", "starting_structure": "a calculated one from the Alexandria database"}, "values": {"sites": {"Sb": {"isomer_shift_mm_per_s": 1.07, "quadrupole_coupling_mm_per_s": -2.91, "Vzz_1e21_V_per_m2": 6.65, "asymmetry": 0.88, "Vzz_axis": "at 60° to its shortest bond (to Sr)", "contact_hyperfine_field_T": null}}}, "ground_state": {"method": "r²SCAN", "program": "dft", "energy_above_hull_meV_per_atom": 88, "magnetic_order": "ferromagnetic", "kind_of_order_is_decided_in_this_method": false}, "notes_on_the_results": {"notes": ["At Sb, a coarser mesh of k-points changes the quadrupole coupling by 0.17 mm/s.", "At Sb the calculation gives a contact hyperfine field of −4.5 T, counted as positive along the crystal's net spin moment.", "The isomer shift is against InSb, from the density at the nucleus by a straight line that is fitted to the measured shifts of 16 sites. How well it ranks similar crystals hasn't been tested.", "The remaining notes are on the crystal's structure and ground state.", "The magnetic order is undecided, since no order with opposed spins was tried. DFT often gives a metal weak moments that the real one lacks, so this one's may not be real.", "Spin–orbit coupling takes the ground state's density of states at the Fermi level from 0.24 to 0.19 per eV per atom."]}, "run_times": {"this_property": ["r²SCAN single point with electric field gradients, 3 runs (12 atoms, 441 k-points, spin-polarised): 1.9 to 2.4 min each on 16 vCPUs (Intel Xeon), summing to 6.4 min.", "r²SCAN search for the lowest filling of the orbitals with electric field gradients (12 atoms, 441 k-points, spin-polarised): 5.7 min on 16 vCPUs (Intel Xeon).", "r²SCAN single point with electric field gradients on a coarser k-mesh as a check (12 atoms, 245 k-points, spin-polarised): 79 s on 16 vCPUs (Intel Xeon).", "Together these used 3.6 vCPU-hours."]}}